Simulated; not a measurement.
{"series": "Co in place of Si at the grain boundaries of CoSi (B20)", "what_changes": "the boundary", "about": "These values are gathered from the members' own records, and the series may have further members that aren't given here. A pair of members is compared in the methods that have both. The methods disagree on it if two put it in opposite orders, each by more than any stated margin, and it's otherwise too close to tell if one is within that margin. Signs are counted likewise. A percentage is null where the mean size is within the margin. Agreement between methods doesn't show that they're right.", "quantities": [{"quantity": "segregation energy, in eV: the guest's lowest form at the boundary less its lowest in the bulk, so negative where it's bound", "methods_and_checks": ["A guest is kept to its named sort of site, in the bulk too, though it may prefer another. In our tests on 6 cases in conducting compounds, twice the area moved the lowest segregation energy by 0.03 eV on average (3% of the mean size, and at most 0.05 eV), and the change in the work of separation by 0.02 eV on average (2% of the mean size, and at most 0.03 eV). Harder searches on other potentials found a form over 0.05 eV lower, in the bulk or at the boundary, in 1 of 20 random cases, and on the faces in 1 of 20. The wider cells were of NiAl, RuAl and TiN, the searches were in those, ZrN and TaN, and neither had a silicide or an antisite. Too few measurements could be compared to pass or fail our segregation energies in conducting compounds. Against the only one, a loosely measured free energy in NiAl, r²SCAN bound the guest too strongly, by 438% of the measured size."], "members": [{"member": "(110) twin boundary"}, {"member": "Σ5 (210) twin boundary"}, {"member": "Σ3 (112) twin boundary"}, {"member": "Σ3 (111) twin boundary"}]}, {"quantity": "change in the ideal work of separation, in eV for each guest, when the boundary is parted into two free faces, with the guest in its lowest form on or just under either face", "methods_and_checks": ["A guest is kept to its named sort of site, in the bulk too, though it may prefer another. In our tests on 6 cases in conducting compounds, twice the area moved the lowest segregation energy by 0.03 eV on average (3% of the mean size, and at most 0.05 eV), and the change in the work of separation by 0.02 eV on average (2% of the mean size, and at most 0.03 eV). Harder searches on other potentials found a form over 0.05 eV lower, in the bulk or at the boundary, in 1 of 20 random cases, and on the faces in 1 of 20. The wider cells were of NiAl, RuAl and TiN, the searches were in those, ZrN and TaN, and neither had a silicide or an antisite. Too few measurements could be compared to pass or fail our changes to cohesion in conducting compounds. r²SCAN had the right sign for 0 of 2 guests that mechanical tests find to strengthen NiAl's boundaries, or for 2 of 2 with the guest left where the cut finds it. No other compound was checked."], "members": [{"member": "(110) twin boundary"}, {"member": "Σ5 (210) twin boundary"}, {"member": "Σ3 (112) twin boundary"}, {"member": "Σ3 (111) twin boundary"}]}]}